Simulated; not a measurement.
{"formula": "CoCO3", "space_group": "R-3c", "property": "relaxed structure and ground state", "method": {"name": "PBE0", "program": "dft", "in_general": "The crystal is relaxed with density functional theory in a plane-wave PAW code, using PBE0, a hybrid functional with a quarter of exact exchange, with spin. DFT starts from a learned potential's guess (PET-MAD or PET-OMat) where that lies near the starting structure, and from the starting structure too where the guess goes far. A few collinear magnetic orders are tried wherever a moment survives, and the relaxation keeps the starting symmetry unless such an order lowers it. All this is at 0 K, for perfectly ordered crystals, without zero-point energy, spin–orbit coupling, a Hubbard U or long-range dispersion forces. Here r²SCAN relaxes each crystal first and searches its magnetic orders. PBE0 then relaxes it again on a coarser k-mesh, and its energy is corrected to the usual mesh by the change that r²SCAN shows between the two. In HSE06, where we tested it, that leaves an error of about 2 meV per atom in an insulator, and up to 20 in a metal. Where both functionals give a crystal no moments and a gap of over 0.15 eV, and r²SCAN shows that the coarser mesh displaces its structure, that is corrected in the same way.", "caveats": ["The hcp Co that was compared keeps the crystal's symmetry. In our tests in HSE06, a state of its d orbitals with lower symmetry lay up to 0.11 eV per atom below that, though still above fcc Co."]}, "notes": ["The hcp Co that was compared keeps the crystal's symmetry. In our tests in HSE06, a state of its d orbitals with lower symmetry lay up to 0.11 eV per atom below that, though still above fcc Co."], "values": {"volume_Å3_per_atom": 9.39, "density_g_per_cm3": 4.21, "formation_energy_eV_per_atom": -1.542, "band_gap_eV": 5.23, "least_direct_gap_eV": 5.54, "magnetic_order": "antiferromagnetic", "net_spin_moment_μB_per_formula_unit": 0.0, "largest_atomic_spin_moment_μB": 2.66}, "structure": {"cell": {"a": 4.659, "c": 14.977}, "sites": [["Co", "6b", 0, 0, 0], ["C", "6a", 0, 0, 0.25], ["O", "18e", 0.2745, 0, 0.25]], "relaxed_in": "PBE0", "starting_structure": "a measured one from the Crystallography Open Database", "before_relaxation": {"space_group": "R-3c", "cell": {"a": 4.662, "c": 14.963}, "sites": [["Co", "6b", 0, 0, 0], ["C", "6a", 0, 0, 0.25], ["O", "18e", 0.2766, 0, 0.25]]}}, "measured": ["Measured at an unlisted temperature: a = 4.662 Å and c = 14.963 Å (Pertlik, Acta Crystallographica C, 1986; COD 9007713). The relaxed volume is the same. In the measured cell, the relaxed fractional coordinates put every atom within 0.01 Å of its measured place."], "notes_on_the_results": {"notes": ["Relaxed CoCO₃: space group R-3c, 10 atoms in the primitive cell, 9.39 Å³ per atom, 4.21 g/cm³", "Neighbours: Co has 6 O at 2.11 Å [CoO₆ octahedron]. C has 3 O at 1.28 Å. O has 1 C at 1.28 Å and 2 Co at 2.11 Å. The shortest Co–Co distance is 3.67 Å.", "Formation energy: −1.542 eV per atom, from ferromagnetic fcc Co (space group Fm-3m; PBE0 puts this form 130 meV per atom lower than hcp Co), graphite (space group P6_3/mmc) and O₂ molecules.", "Magnetism: antiferromagnetic, with no net moment. Spins are opposed in all of the Co–Co pairs at 3.67 Å and in none at 4.66 Å. The spins form alternating (001) layers, 2.5 Å apart. The moments within atomic spheres, whose radii are about 0.4 of each atom's shortest bond and so grow with it, are Co ±2.66 μB. r²SCAN searched the magnetic orders from seven collinear starts, and its best with opposed spins was then relaxed in PBE0, as were parallel spins. In PBE0 it lies 5.6 meV per Co below them. In r²SCAN itself, the best order with opposed spins lies 10.4 meV per Co below parallel spins.", "r²SCAN had relaxed the crystal to 9.25 Å³ per atom.", "Band gap (PBE0): 5.23 eV, indirect, from the zone-boundary point k = (0, 0.5, 1) to the zone-boundary point k = (0, 0, 1.5). The least direct gap is 5.54 eV, at the zone-boundary point k = (0, 0.5, 1). On this structure r²SCAN's gap is 1.59 eV, and its least direct gap is 1.76 eV. Here k is in the reciprocal axes of the conventional cell."]}, "run_times": {"this_calculation": ["r²SCAN single point, 16 runs: from 4 s (10 atoms, 98 k-points, spin-polarised, light settings) to 15 s (10 atoms, 448 k-points, spin-polarised) on 4 vCPUs (AMD EPYC), summing to 2.5 min.", "r²SCAN relaxation (10 atoms, 108 k-points, spin-polarised, 6 steps): 8 s on 4 vCPUs (AMD EPYC).", "PBE0 single point, 2 runs (10 atoms, 4×4×4 k-mesh, spin-polarised): 9 to 22 s each on 16 vCPUs (AMD EPYC).", "PBEsol+U single point, 4 runs (10 atoms, 25 k-points, spin-polarised): 4 s each on 4 vCPUs (AMD EPYC), summing to 16 s.", "PBEsol+U search for the lowest filling of the orbitals, 2 runs (10 atoms, 25 k-points, spin-polarised, light settings): 5 to 7 s each on 4 vCPUs (AMD EPYC).", "PBE0 single point, 2 runs (10 atoms, 4×4×4 k-mesh, spin-polarised): 15 to 17 s each on 16 vCPUs (AMD EPYC).", "PBE0 relaxation, 2 runs (10 atoms, 4×4×4 k-mesh, spin-polarised, 6 steps): 29 to 31 s each on 16 vCPUs (AMD EPYC).", "r²SCAN single point with band energies, 2 runs (10 atoms, 448 k-points, spin-polarised): 4 s (bands at 51 k-points) and 6 s (bands at 139 k-points) on 16 vCPUs (AMD EPYC).", "PBE0 single point with band energies (10 atoms, 108 k-points, bands at 1 k-point, spin-polarised): 16 s on 16 vCPUs (AMD EPYC).", "Together these used 52 vCPU-minutes."]}}